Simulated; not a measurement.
{"formula": "MnSe2", "space_group": "Cmce", "property": "one free layer's structure and bands, and the energy to peel it off the crystal", "method": {"name": "r²SCAN+rVV10", "program": "dft", "known_error": "Layers with moments or a Hubbard U are all but untested against measurement, and in our tests of r²SCAN+rVV10 on others its exfoliation energies lay within the wide scatter of measurements for three crystals and 35% under the one measurement for a fourth, and of gapless layers only graphene has been compared, whose work function it put 0.3 eV too low."}, "notes": ["The layer's values leave out spin–orbit coupling.", "The free layer keeps the order of spins that it has within the crystal, and no other was tried.", "r²SCAN can give a metal moments that the real one lacks, so the layer's may be false, and so may the bands that it has with them.", "The shortest contact between the crystal's layers is Se–Se.", "The layer was relaxed with about 14 Å of vacuum between its images, keeping its symmetry, and wasn't tested for distortions or unstable vibrations. Its cell is converged to about 0.3% by its stress, with any steps made between relaxations in fixed cells.", "The space group and the ground state are the bulk crystal's, as are the sizes of the errors in the later notes, though their warnings about the method hold for the layer too.", "The remaining notes are on the crystal's structure and ground state.", "Without a U, r²SCAN+rVV10 can turn an insulating sulfide or selenide with moments into a metal, as r²SCAN did GaV₄S₈ in our tests, though most such metals had no gap in HSE06 either.", "r²SCAN+rVV10 can give a metal moments that are too large, or that the real one lacks, and can choose the wrong order.", "r²SCAN's large moments on Mn made several metals' volumes over 5% too large in our tests."], "caution": "Some of these results are doubtful; see the notes after them.", "structure": {"free_layer": {"layer_group_in_its_standard_setting": "p-3m1", "cell": {"a": 3.533, "b": 3.533, "gamma": 120.0}, "columns": ["element", "x", "y", "height_Å", "moment_within_its_sphere_μB"], "atoms": [["Mn", 0.0, 0.0, 0.0, 3.22], ["Se", 0.3333, 0.6667, -1.401, -0.14], ["Se", 0.6667, 0.3333, 1.401, -0.14]], "relaxed_in": "r²SCAN+rVV10"}, "bulk_crystal": {"cell": {"a": 3.573, "b": 6.135, "c": 11.719}, "sites": [["Mn", "4a", 0, 0, 0], ["Se", "8f", 0, 0.1664, 0.381]], "relaxed_in": "r²SCAN+rVV10", "starting_structure": "a calculated one from the Alexandria database"}}, "values": {"exfoliation_energy_meV_per_Å2": 19.3, "exfoliation_energy_meV_per_atom": 71, "exfoliation_energy_from_a_better_stacking_meV_per_Å2": 20.7, "layer_band_gap_eV": 0.0, "layer_gap_of_one_spin_eV": 0.52, "layer_work_function_eV": 5.22, "layer_magnetic_order": "ferromagnetic", "layer_net_moment_μB_per_formula_unit": 3.0, "layer_thickness_between_outermost_nuclei_Å": 2.8, "layer_strain_when_freed_percent": {"least": -1.1, "greatest": -0.3}, "layer_spacing_in_the_crystal_Å": 5.86, "shortest_contact_between_layers_Å": 3.55}, "ground_state": {"method": "r²SCAN+rVV10", "program": "dft", "energy_above_hull_meV_per_atom": 7, "magnetic_order": "ferromagnetic"}, "notes_on_the_results": {"notes": ["By an estimate from runs of rigid layers, the crystal would gain 1.4 meV/Å² by sliding its layers to another stacking.", "The layer's bands touch or nearly do, so in this method any gap is under 0.05 eV.", "Those are one spin's bands, and the other spin has a gap.", "The remaining notes are on the crystal's structure and ground state.", "The crystal lies 7 meV per atom above another structure of this formula, one built by analogy with a form of VSe₂, in space group P-3m1."]}, "run_times": {"this_property": ["r²SCAN+rVV10 single point, 13 runs (6 atoms, 1,536 k-points, spin-polarised): 20 s to 4.5 min each on 16 vCPUs, summing to 16 min.", "r²SCAN+rVV10 single point, 2 runs (3 atoms, 256 k-points, spin-polarised, cell with vacuum): 11 to 20 s each on 4 vCPUs.", "r²SCAN+rVV10 relaxation in a fixed cell, 4 runs (3 atoms, 256 k-points, spin-polarised, cell with vacuum, 3 steps): 8 to 17 s each on 16 vCPUs, summing to 43 s.", "r²SCAN+rVV10 single point with band energies, 2 runs (3 atoms, 256 k-points, spin-polarised, cell with vacuum): 7 s (bands at 169 k-points) and 9 s (bands at 438 k-points) on 16 vCPUs (AMD EPYC).", "r²SCAN+rVV10 single point with band energies, 3 runs (3 atoms, 256 k-points, spin-polarised, cell with vacuum): from 12 s (bands at 12 k-points) to 19 s (bands at 56 k-points) on 4 vCPUs, summing to 48 s.", "Together these used 4.6 vCPU-hours."]}}